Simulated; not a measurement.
{"formula": "Ba2Au3InSn4", "space_group": "P-4m2", "property": "electron–phonon coupling and superconductivity", "method": {"name": "An attempt at harmonic phonons and their coupling to the electrons by linear response in PBEsol, with spin–orbit coupling", "program": "dft", "known_error": "In our tests on 11 heavy superconductors it gave 0.4 to 3.4 times the measured transition temperatures, and typically 0.8 times."}, "notes": ["The second relaxation has no spin–orbit coupling.", "It's in PBEsol since we don't run r²SCAN's linear response with spin–orbit coupling."], "structure": {"cell": {"a": 4.816, "c": 11.661}, "sites": [["Ba", "2g", 0, 0.5, 0.2515], ["Au", "1a", 0, 0, 0], ["Au", "2g", 0, 0.5, 0.6272], ["In", "1b", 0.5, 0.5, 0], ["Sn", "1c", 0.5, 0.5, 0.5], ["Sn", "1d", 0, 0, 0.5], ["Sn", "2g", 0, 0.5, 0.8614]], "relaxed_in": "r²SCAN", "starting_structure": "a calculated one from the Alexandria database"}, "values": {"electron_phonon_coupling_lambda": null, "superconducting_temperature_K": null}, "ground_state": {"method": "r²SCAN", "program": "dft", "energy_above_hull_meV_per_atom": 3, "magnetic_order": "none"}, "notes_on_the_results": {"notes": ["No value is given. In PBEsol it has an imaginary harmonic phonon, of 2.9i meV at Γ. The crystal may distort, or be held by its atoms' own motion, or the functional may be wrong. A mode this small can also come from too few k-points. Over the two modes of that frequency, Sn has 50% of the atoms' mean square displacement, In 25% and Au 21%. That displacement is 100% in the plane of a and b. Of the mean square motion between Sn and its nearest neighbours (Au and In), nearly all is across the bonds. For the linear response, the crystal was first relaxed again in PBEsol, where its volume is 3.0% smaller."]}, "run_times": {"this_property": ["PBEsol single point, 2 runs (10 atoms): 12 s (32 k-points) and 51 s (384 k-points) on 4 vCPUs (Intel Xeon).", "PBEsol relaxation (10 atoms, 144 k-points, 6 steps): 38 s on 4 vCPUs (Intel Xeon).", "PBEsol+SOC DFPT electron–phonon coupling with its ground state, Boltzmann resistivity and Eliashberg equations, stopped early after an imaginary phonon (10 atoms, 243 k-points, 9-point q-mesh): 22 min on 60 vCPUs (Intel Xeon).", "Together these used 22 vCPU-hours."]}}